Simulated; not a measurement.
{"formula": "Li2CeCoH8", "space_group": "P-3m1", "property": "band gap", "method": {"name": "HSE06, without phonons or spin–orbit coupling", "program": "dft", "known_error": "We have no test on such magnets, and in our tests on 44 magnetic insulators of 3d metals HSE06 missed the measured gap by 0.7 eV on average."}, "notes": ["The least direct gap is taken within one spin.", "If this gap lies between the filled and the empty d levels of Co, HSE06 may overstate it, since in pyrite it sets such levels over 1 eV farther apart than GW does (Zhang and Jiang, 2021, Front. Chem. 9, 747972).", "The remaining notes are on the crystal's structure and ground state.", "r²SCAN leaves the 4f electron of trivalent Ce at the Fermi level, which can make an insulator a metal. A partly filled 4f shell has several states in r²SCAN, and a calculation can end in one that is up to 0.1 eV per atom above the lowest.", "r²SCAN can choose the wrong magnetic order, or give one to a crystal that really has none."], "caution": "The crystal's structure or ground state is in some doubt; see the notes after the results.", "values": {"band_gap_eV": 2.57, "gap_type": "between opposite spins", "valence_top_at": "Γ", "conduction_bottom_at": "M", "least_direct_gap_eV": 2.81, "least_direct_gap_at": "M"}, "structure": {"cell": {"a": 4.374, "c": 6.072}, "sites": [["Li", "2d", "1/3", "2/3", 0.3943], ["Ce", "1a", 0, 0, 0], ["Co", "1b", 0, 0, 0.5], ["H", "2d", "1/3", "2/3", 0.0621], ["H", "6i", 0.1613, 0.8387, 0.648]], "relaxed_in": "r²SCAN", "starting_structure": "a calculated one from the Alexandria database"}, "ground_state": {"method": "r²SCAN", "program": "dft", "energy_above_hull_meV_per_atom": 0, "band_gap_eV": 0.49, "magnetic_order": "ferromagnetic", "kind_of_order_is_decided_in_this_method": false}, "notes_on_the_results": {"notes": ["The valence top is in the minority spin, and the conduction bottom in the other.", "HSE06 was started in more than one way, since it can stay in whichever state of an open shell it begins with.", "The run that is given began from a filling of the orbitals that a search in PBEsol+U had found, with a U on the d or f orbitals in its semilocal first stage alone.", "It ends 15 meV per atom below the state that HSE06 reaches from r²SCAN's moments alone, on the same structure.", "Its orbitals have less symmetry than the structure, which wasn't relaxed in that state.", "A distortion would probably widen the gap, and an edge may lie at only some of the k-points that the structure makes equivalent.", "The remaining notes are on the crystal's structure and ground state.", "The magnetic order is undecided, since the lowest states are too close to rank with confidence.", "The magnetic order is in doubt, since the runs that ranked the orders may have filled the orbitals differently."]}, "run_times": {"this_property": ["HSE06 single point with band energies, 3 runs (12 atoms, 100 k-points, spin-polarised): from 99 s (bands at 1 k-point) to 3.5 min (bands at 4 k-points) on 16 vCPUs (Intel Xeon), summing to 8.1 min.", "PBEsol+U single point (12 atoms, 36 k-points, spin-polarised): 14 s on 4 vCPUs (Intel Xeon).", "PBEsol+U single point, 3 runs (12 atoms, 36 k-points, spin-polarised): 4 to 12 s each on 16 vCPUs (Intel Xeon), summing to 24 s.", "PBEsol+U search for the lowest filling of the orbitals (12 atoms, 36 k-points, spin-polarised, light settings): 46 s on 4 vCPUs (Intel Xeon).", "Together these used 2.3 vCPU-hours."]}}